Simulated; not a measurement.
{"formula": "Ba2CaUO6", "space_group": "C2/m", "property": "relaxed structure and formation energy", "method": {"name": "r²SCAN", "program": "dft", "known_error": "On compounds of Pa to Cm in our tests, with or without rVV10, it missed over 50 measured formation enthalpies by 0.07 to 0.08 eV per atom and 147 volumes by 2.2% on average. Its competing phases and elements may have used any of our builds. Put on one zero, their energies agreed within 0.13 meV per atom in nine of ten, but about one magnetic run in fifty ended in another state."}, "notes": ["A learned potential took the relaxation's first steps, and DFT finished it. No distortion of lower symmetry was looked for, except any that an order of spins or orbitals brings, so the crystal may be unstable against one.", "The values with spin–orbit coupling rest on a further run, with no atom moved. All the others leave it out. With Pa to Cm we haven't tested the coupling's effect on the formation energy against measurement, and it can differ much between functionals and between programs.", "The hull is built from a list of measured and predicted phases of these elements, in the same method. Most of those were relaxed by a learned potential and then loosely by DFT, which in a few left the potential's cell as it was.", "In our tests the cohesive energies of Th to Cm missed by up to 1 eV per atom.", "A label such as O1 counts that element's sites, in the structure's order.", "The formation energy is relative to bcc Ba, fcc Ca, α-U and O₂ molecules.", "Uranium has no stable isotope, so this crystal is radioactive.", "Where empty 5f levels set the gap, that in r²SCAN can be far narrower than a hybrid functional's, and we haven't tested it against measurement.", "With spin–orbit coupling a gap in r²SCAN is usually too narrow, so it needn't be nearer the real one than the gap without."], "values": {"formation_energy_eV_per_atom": -3.394, "energy_above_hull_meV_per_atom": 0, "cohesive_energy_eV_per_atom": 6.26, "band_gap_eV": 2.44, "gap_is_direct": true, "least_direct_gap_eV": 2.44, "density_g_per_cm3": 6.58, "volume_Å3_per_atom": 16.37, "magnetic_order": "none", "formation_energy_with_spin_orbit_eV_per_atom": -3.422, "band_gap_with_spin_orbit_eV": 2.15, "least_direct_gap_with_spin_orbit_eV": 2.15, "dimensions_of_bonding": 3, "is_polar": false, "nearest_neighbours_Å": {"U–O": 2.08, "Ca–O": 2.32, "Ba–O": 2.68}, "neighbours": {"Ba": "11 O at 2.68 to 3.36 Å [1 more O at 3.52 Å]", "Ca": "6 O (4 at 2.32 and 2 at 2.34 Å) [CaO₆ octahedron]", "U": "6 O (2 at 2.08 and 4 at 2.09 Å) [UO₆ octahedron]", "O1": "1 U at 2.08 Å, 1 Ca at 2.34 Å and 3 Ba (1 at 2.68 and 2 at 3.10 Å)", "O2": "1 U at 2.09 Å, 1 Ca at 2.32 Å and 4 Ba (2 at 2.80 to 2.81 and 2 at 3.34 to 3.36 Å)"}, "shortest_distances_of_other_pairs_Å": {"Ba–U": 3.73, "Ba–Ca": 3.74}, "lowest_mixture_of_other_formulas": [{"formula": "Ba2UO5", "space_group": "C2/c", "share_of_atoms": 0.8, "formation_energy_eV_per_atom": -3.374, "structure_is_from": "Alexandria"}, {"formula": "CaO", "space_group": "Fm-3m", "share_of_atoms": 0.2, "formation_energy_eV_per_atom": -3.219, "structure_is_from": "the Materials Project"}], "energy_above_that_mixture_meV_per_atom": -51}, "measured": ["Measured on Ba2CaUO6 (perovskite type): formation enthalpy -3295.8 kJ/mol (298.15 K, solution calorimetry).", "Measured on Ba2CaUO6 (perovskite type): formation enthalpy -3295.8 kJ/mol, or -3.4159 eV/atom (298.15 K, solution calorimetry)."], "structure": {"cell": {"a": 10.617, "b": 6.117, "c": 6.193, "beta": 125.52}, "sites": [["Ba", "4i", 0.2502, 0, 0.7431], ["Ca", "2a", 0, 0, 0], ["U", "2d", 0, 0.5, 0.5], ["O", "4i", 0.2652, 0, 0.1902], ["O", "8j", 0.0413, 0.2621, 0.3063]], "relaxed_in": "r²SCAN", "before_relaxation": {"source": "a calculated one from the Alexandria database", "space_group": "C2/m", "cell": {"a": 10.72, "b": 6.176, "c": 6.246, "beta": 125.46}, "sites": [["Ba", "4i", 0.2501, 0, 0.7421], ["Ca", "2a", 0, 0, 0], ["U", "2d", 0, 0.5, 0.5], ["O", "4i", 0.2661, 0, 0.1911], ["O", "8j", 0.0414, 0.2627, 0.307]]}}, "notes_on_the_results": {"notes": ["Through its 11 O, Ba shares faces with 4 Ba, 3 Ca and 3 U, edges with 2 Ba, 1 Ca and 1 U, and corners with 10 Ba. Through its 6 O, Ca shares faces with 6 Ba, edges with 2 Ba, and corners with 6 U. Through its 6 O, U shares faces with 6 Ba, edges with 2 Ba, and corners with 6 Ca.", "Another structure of this formula, one from the Materials Project in space group P2_1/c, lies 1 meV per atom below the crystal, which counts as a tie, and has nearly the same volume.", "No moments survive from a start with parallel spins.", "The band gap is direct, at the zone-boundary point k = (1, 0, 0). The conduction bands are as low at the zone-boundary point k = (1, 0, −0.5), to within 0.01 eV. Here k is in the reciprocal axes of the conventional cell."]}, "run_times": {"relaxation_and_ground_state": ["The learned potential PET-OMat, first guess at the structure, which DFT may not use (10 atoms): 6 s on 4 vCPUs (AMD EPYC).", "r²SCAN single point, 3 runs (10 atoms): from 9 s (48 k-points) to 19 s (6×6×6 k-mesh) on 4 vCPUs (Intel Xeon), summing to 43 s.", "r²SCAN relaxation (10 atoms, 60 k-points, 7 steps): 34 s on 4 vCPUs (Intel Xeon).", "r²SCAN single point with band energies, 2 runs (10 atoms, 60 k-points): 17 s (bands at 58 k-points) and 20 s (bands at 116 k-points) on 4 vCPUs (Intel Xeon).", "r²SCAN+SOC single point with band energies, 2 runs (10 atoms, 48 k-points): 12 s (with a search for the band edges over many further k-points) and 13 s (bands at 9 k-points) on 16 vCPUs (Intel Xeon).", "Together these used 15 vCPU-minutes."]}}